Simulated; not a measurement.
{"formula": "Rb3K4O2I3", "space_group": "Immm", "property": "orbital make-up of the electronic states", "method": {"name": "r²SCAN+rVV10, with Löwdin's projections of the states", "program": "our DFT code", "known_error": "In our tests on 61 crystals, our DFT code and VASP agreed within 0.05 eV on a centre and 1 point on a share nine times in ten, but another choice of orbitals often changes a share by 10 to 60% of itself, and typically moves a centre by 0.1 eV, or by 0.3 for an early metal's d and 0.7 for a metal's p."}, "notes": ["Our DFT code projects the states on free atoms' orbitals, made orthogonal by Löwdin's method, and our own script averages over energy, so counts and shares are approximate.", "A shell's centre is the mean energy of the middle 80% of its filled states, over all its element's atoms, and its marks are the means around their 10% and 90% points. Its count includes its share of the bonds, so a formally empty shell has one too.", "What a shell has below the lowest energy that is counted, as in the 2s bands of N, O and F, is left out, so its count can be short.", "Energies are from the valence-band top, and states are counted down to −12 eV, or −17 for Rb 4p and K 3p. A shell may have gaps between its marks, so its centre is a mean and needn't be a level. Weight in a distant band can pull a mark far out, and the centre too.", "The shares of the highest filled and the lowest empty state are means over any states that are degenerate with them. Those within 0.3 eV can differ, since a flatter band nearby can outweigh that state.", "These states are calculated without spin–orbit coupling, which would split I 5p and Rb 4p.", "The remaining notes are on the crystal's structure and ground state.", "The gap in r²SCAN+rVV10 is typically 20 to 30% too narrow, by our tests."], "caution": "Some of these results are doubtful; see the notes after them.", "structure": {"cell": {"a": 5.248, "b": 5.478, "c": 28.372}, "sites": [["Rb", "2a", 0, 0, 0], ["Rb", "4j", 0.5, 0, 0.4047], ["K", "4i", 0, 0, 0.1882], ["K", "4j", 0.5, 0, 0.098], ["O", "4i", 0, 0, 0.0988], ["I", "2c", 0.5, 0.5, 0], ["I", "4i", 0, 0, 0.313]], "relaxed_in": "r²SCAN+rVV10", "starting_structure": "a calculated one from the Alexandria database"}, "values": {"filled_shells": {"Rb 4p": {"electrons_per_atom": 6.0, "centre_eV": -11.61, "lower_mark_eV": -12.1, "upper_mark_eV": -11.1}, "K 3p": {"electrons_per_atom": 6.0, "centre_eV": -14.53, "lower_mark_eV": -14.9, "upper_mark_eV": -13.8}, "O 2p": {"electrons_per_atom": 5.4, "centre_eV": -0.6, "lower_mark_eV": -0.9, "upper_mark_eV": -0.2}, "I 5p": {"electrons_per_atom": 5.7, "centre_eV": -3.81, "lower_mark_eV": -4.2, "upper_mark_eV": -3.5}}, "shares_within_0.3_eV_of_the_valence_band_top_percent": {"O 2p": 92, "the rest": 8}, "shares_within_0.3_eV_of_the_conduction_band_bottom_percent": {"I 5p": 2, "O 2p": 1, "the rest": 97}, "shares_of_the_highest_filled_state_percent": {"O 2p": 94, "the rest": 6}, "shares_of_the_lowest_empty_state_percent": {"the rest": 100}}, "ground_state": {"method": "r²SCAN+rVV10", "program": "our DFT code", "energy_above_hull_meV_per_atom": 26, "magnetic_order": "none"}, "notes_on_the_results": {"notes": ["The highest energy at which Rb 4p holds most of the states is −10.88 eV, and the next band begins 6.45 eV above that. The highest energy at which K 3p holds most of the states is −13.53 eV, and the next band begins 1.30 eV above that.", "The rest of the states lies in shells that aren't named, such as most elements' outer s, or in no orbital, as between the atoms. At the conduction-band bottom it is so large that the named shells are a poor description. Most metals' empty p shells aren't projected on, so their neighbours' counts and shares take in part of that weight."]}, "run_times": {"this_property": ["Our DFT code, r²SCAN+rVV10 single point with density of states (12 atoms, 5×5×5 k-mesh, 11×11×11 k-mesh for the density of states): 79 s on 16 vCPUs (Intel Xeon)."]}}